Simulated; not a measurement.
{"formula": "Zr4AuC2Sb", "space_group": "P-6m2", "property": "plasma frequency and Fermi velocity", "method": {"name": "r²SCAN", "program": "The DFT code and BoltzTraP2 26.3.1", "known_error": "In our tests on 28 metals, its plasma frequencies missed the measured ones by 13% in the median and were mostly too high, most of all in the magnets Fe and FeSn, at 1.7 and 2.6 times the measured."}, "notes": ["BoltzTraP2 interpolated the bands from 120 irreducible k-points. The sums over the Fermi surface are at 300 K, without spin–orbit coupling. The plasma frequency is Drude's, unscreened. All electrons are taken to have one mean free path λ, which isn't calculated. Correlations that make electrons heavier are left out."], "structure": {"cell": {"a": 3.388, "c": 14.075}, "sites": [["Zr", "2g", 0, 0, 0.3356], ["Zr", "2h", "1/3", "2/3", 0.1568], ["Au", "1a", 0, 0, 0], ["C", "2i", "2/3", "1/3", 0.2471], ["Sb", "1d", "1/3", "2/3", 0.5]], "relaxed_in": "r²SCAN", "starting_structure": "a calculated one from the Open Quantum Materials Database"}, "values": {"plasma_frequency_eV": 3.61, "rms_fermi_velocity_1e5_m_per_s": 3.66, "resistivity_times_mean_free_path_1e-16_ohm_m2": 15.3, "lowest_plasma_frequency_eV": 2.69, "highest_plasma_frequency_eV": 3.99, "resistivity_times_mean_free_path_along_best_axis_1e-16_ohm_m2": 13.3, "resistivity_times_mean_free_path_along_worst_axis_1e-16_ohm_m2": 22.0}, "ground_state": {"method": "r²SCAN", "program": "dft", "energy_above_hull_meV_per_atom": 64, "magnetic_order": "none"}, "notes_on_the_results": {"notes": ["The plasma frequency is 3.99 eV in the ab plane and 2.69 along c, with a root mean square of 3.61. On their own k-mesh, these sums have 0.65 states per eV and atom at the Fermi level.", "The resistivity times λ is 13.3 × 10⁻¹⁶ Ω m² in the ab plane and 22.0 along c, with a harmonic mean of 15.3."]}, "run_times": {"this_property": ["r²SCAN single point with band energies, 2 runs (8 atoms, 432 k-points): 21 s (bands at 72 k-points) and 26 s (bands at 120 k-points) on 4 vCPUs (Intel Xeon).", "r²SCAN single point with band energies (8 atoms, 432 k-points, bands at 320 k-points): 20 s on 16 vCPUs (AMD EPYC).", "BoltzTraP2, band interpolation and Boltzmann transport, 2 runs (8 atoms, 6 bands): 4 s (72 irreducible k-points) and 5 s (120 irreducible k-points) on 4 vCPUs (AMD EPYC).", "Together these used 9.1 vCPU-minutes."]}}